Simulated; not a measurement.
{"formula": "HfTi7N8", "space_group": "Fm-3m", "property": "dilute substitutional solute", "of": {"solute": "O", "on_the_site_of": "N"}, "method": {"name": "r²SCAN supercell, relaxed in a fixed cell and corrected for its strain", "program": "dft", "known_error": "In pure non-magnetic metals, plain r²SCAN missed 22 measured heats of solution by 0.13 eV on average and up to 0.5, 32 changes of volume by 0.6 Å³ and up to 3.8, with transition metals' the worst, and 18 bindings with a vacancy by 0.07 eV and up to 0.2, and all three heats at saturation were 0.3 to 0.7 eV too high; no compound was checked."}, "notes": ["One atom of O took the place of one of N in a supercell of 96 atoms that repeats every 10.5 Å, and the atoms were relaxed in the fixed cell. Each of two unlike sites was calculated.", "No site between the atoms was calculated. Each relaxation kept its starting symmetry, so a lower form with less would have been missed. Zero-point motion and the entropy of vibrations are left out.", "An element's sites are numbered in the order in which the structure lists them.", "The values leave out spin–orbit coupling."], "structure": {"cell": {"a": 8.554}, "sites": [["Hf", "4a", 0, 0, 0], ["Ti", "4b", 0.5, 0.5, 0.5], ["Ti", "24d", 0, 0.25, 0.25], ["N", "8c", 0.25, 0.25, 0.25], ["N", "24e", 0.254, 0, 0]], "relaxed_in": "r²SCAN", "starting_structure": "an ordered model of a disordered alloy, made by putting other elements into a structure from the Materials Project or the Crystallography Open Database and relaxing it with the learned potential PET-OMat"}, "values": {"replaces": "N", "site": ["N", "8c", 0.25, 0.25, 0.25], "heat_of_solution_from_its_element_eV": -4.68, "chemical_potential_of_the_replaced_atom_for_that_heat_from_its_element_eV": -2.92, "heat_of_solution_at_saturation_eV": 0.57, "change_of_volume_Å3_per_solute_atom": 1.2}, "ground_state": {"method": "r²SCAN", "program": "dft", "energy_above_hull_meV_per_atom": 19, "magnetic_order": "none"}, "notes_on_the_results": {"notes": ["Its heat of solution on N1 is −4.68 eV, counted from O₂ molecules, so dissolving it gives off heat. That is for the growth of the host that favours the solute most, with a chemical potential, counted from the element at 0 K, of −2.92 eV for N, in equilibrium with solid HfN from OQMD and solid Ti₆N₅ from Alexandria. It would be −4.53 eV on N2. At saturation the heat on N1 is 0.57 eV, with chemical potentials, counted from the elements at 0 K, of −5.24 eV for O and −2.92 eV for N, in equilibrium with solid TiN from the Materials Project, solid HfO₂ from the Materials Project and solid Ti₆N₅ from Alexandria. That heat depends on how stable solid Ti₆N₅ really is, for which only a predicted structure was used. The higher that is, the less dissolves there. The other elements' sites weren't calculated, and may be cheaper.", "Relaxing moves the nearest atoms: 6 Ti by 0.11 Å outwards on average. By the cell's stress and the host's bulk modulus, each atom of O would swell the crystal by 1.2 Å³, or 12% of a mean atom's volume. No moment was put on the solute."]}, "run_times": {"this_property": ["Choice of a supercell: 2 s on 16 vCPUs (Intel Xeon).", "r²SCAN single point, 3 runs (16 atoms, 1,080 k-points): 61 to 87 s each on 4 vCPUs (AMD EPYC), summing to 3.6 min.", "r²SCAN single point, 4 runs (96 atoms): from 2.7 min (3×3×3 k-mesh, spin-polarised) to 6.3 min (180 k-points) on 16 vCPUs (AMD EPYC), summing to 17 min.", "r²SCAN relaxation in a fixed cell, 4 runs (96 atoms, 3×3×3 k-mesh): from 1.7 min (5 steps) to 3.4 min (8 steps) on 16 vCPUs (AMD EPYC), summing to 9.7 min.", "Together these used 7.5 vCPU-hours.", "Its runs, timed or not, include those on the perfect crystal, but not any shared ones behind its elements' energies and its competing phases."]}}